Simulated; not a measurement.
{"property": "binding of a point defect to a dislocation", "host": "GaP", "host_structure": "zinc-blende", "dislocation": "90° Shockley partial", "burgers_vector": "1/6⟨112⟩, 2.23 Å long", "line": "⟨110⟩", "glide_plane": "{111}", "core": "Ga core", "form": "glide set, with the double-period reconstruction", "defect": "Au in place of Ga", "series": ["Substitutes for Ga, and its vacancy, at the 90° Shockley partial (Ga core; double period) in GaP, by defect", "Au in place of Ga at the dislocations of GaP, by dislocation"], "definition": "The defect's energy in the perfect crystal less that at its best place found at the core, each over the same cell without it, so that a positive value means attraction. The defect is defined by the atoms added and removed, and may take any shape. The main value has the Fermi level at the middle of each method's own gap, and on each side the charge that HSE06 makes stable there, among those found. The cores' own bands keep their filling.", "cell": "A periodic cell of 576 atoms, 15.4 Å long along the line, has two straight dislocations of opposite sign, joined by a ribbon of intrinsic stacking fault. Each lies 19 Å from the nearest other, and the cell was strained to cancel its mean stress, except along the line. The two cores are chemically unlike, and can carry opposite charges, which shifts each one's electrostatic potential. One dislocation takes the defect.", "method": "Plane-wave PAW DFT in our DFT code, at 0 K, with no vibrations or spin–orbit coupling. Every run has a cutoff of 330 eV (the middle of its fade, and below the program's default for many elements) and Gaussian smearing of 0.01 eV. r²SCAN relaxed the structures, at its own lattice. The values in HSE06 and a dielectric-dependent r²SCAN hybrid (10.7% exact exchange, which is 1/ε∞ in r²SCAN) are single points on those. Each supercell's energy follows our DFT code's search for lower electronic states, magnetic ones included. The reference is a perfect supercell of 576 atoms with the same length along the line. Forces are under 0.02 eV/Å, at the k-point (¼, ¼, ¼). Charged cells have Kumagai and Oba's correction, with r²SCAN's static permittivity (a mean of 11.4), and the two cells are aligned by the potential at the atoms farthest from the cores. A charge counts only where our own test finds its carriers bound to the defect, and not spread through the cell or along a core. A carrier that only a hybrid's own relaxation would trap is missed.", "search": "At the core the learned potential PET-MAD made 64 relaxations, from unlike sites and from random leaps. At each charge of the main search another learned potential relaxed 44 starts. DFT relaxed 40 structures: the lowest of those and some sites picked for their strain or bonding, and at other charges its own lowest and some with a bond opened, and some for their likeness to the crystal's best. The perfect crystal was searched likewise, with 8 in DFT.", "known_errors": "This kind of calculation missed its small check against measurements. In Si, r²SCAN binds neutral O 44% and neutral B 90% more strongly than measured, and neutral Au 53% more weakly, though measurements average over sites. A weaker check of sites, mostly against images of nitride alloys, passed with 9 of 10: in eight cases in GaN, AlN and diamond (four from one experiment) r²SCAN puts the solute on the observed side of the core, as its size alone would, and in GaN it picks the dislocation that gathers more Al, but not the one that gathers more Mg. Binding energies in other hosts, and the charge levels, are unchecked. In 15 repeats, a cell with 1.8 times the atoms changed r²SCAN's binding by 0.025 eV (3%) on average, and by up to 0.08 eV (20%) for a charged dopant in GaAs. In 5, a longer line changed it by 0.016 eV (1%) on average. In 29 random cases, two searches from different seeds, one twice as wide and neither with exchanges of atoms, gave main values within 0.05 eV in 25. For a vacancy and an interstitial in SiC they differed by 0.6 and 0.7 eV (19 and 66%). In 6 cases the energy at some charge differed by over 0.1 eV, so the other charges and the levels are less sure. On 67 bindings in 14 semiconductors, r²SCAN in VASP differed by 0.024 eV (2%) on average, and at most by 0.18 eV (43%), for Cu in InP. That leaves out five in which VASP ended in another spin state, and those in which it gave no value. In 58 tests of r²SCAN, PBEsol and RPBE on small cells, these settings gave forces within 0.5% of those at 600 eV with the default cores.", "charge": {"at_the_core": 0, "in_the_perfect_crystal": -2}, "binding_energy_eV": {"r²SCAN": 1.16, "HSE06": 1.36, "dielectric-dependent r²SCAN hybrid": 1.26}, "by_charge": {"+3": {"r²SCAN at the core": "3 P + 1 Ga at 2.34–2.63 Å, 1.0 μB, but not stable while the clean core is neutral, so the core itself may hold these carriers", "r²SCAN in the perfect crystal": "not calculated"}, "+2": {"r²SCAN at the core": "3 P + 1 Ga at 2.34–2.65 Å, 0.0 μB", "r²SCAN in the perfect crystal": "4 P at 2.40–2.41 Å, 0.0 μB, and metastable, as freeing carriers to a band gains 0.15 eV"}, "+1": {"r²SCAN at the core": "3 P + 1 Ga at 2.35–2.58 Å, 1.0 μB", "r²SCAN in the perfect crystal": "4 P at 2.41–2.42 Å, 3.0 μB", "binding_eV": {"r²SCAN": 2.14}}, "0": {"r²SCAN at the core": "3 P + 1 Ga at 2.35–2.60 Å, 0.0 μB", "r²SCAN in the perfect crystal": "4 P at 2.40–2.41 Å, 0.0 μB", "binding_eV": {"r²SCAN": 1.8, "HSE06": 2.04}}, "−1": {"r²SCAN at the core": "4 P at 2.42–2.44 Å, 1.0 μB, and metastable, as freeing carriers to a band gains 0.10 eV", "r²SCAN in the perfect crystal": "4 P at 2.40–2.41 Å, 1.0 μB"}, "−2": {"r²SCAN at the core": "4 P at 2.42–2.45 Å, 0.0 μB", "r²SCAN in the perfect crystal": "4 P at 2.40 Å, 0.0 μB"}}, "charge_levels": {"about": "Transitions between the charges that count, in eV above the perfect crystal's valence edge, so with no shallow, hydrogen-like ones. HSE06 has only the charges that r²SCAN makes stable, or nearly so, in or near its gap, at the core or in the crystal. The core's are given only within the window in which the clean core stays neutral, as judged by the clean array's bands and by opening a bond to trap two carriers.", "r²SCAN": {"crystal's_gap": 1.85, "in_the_perfect_crystal": {"+1/0": 0.07, "0/−1": 0.4, "−1/−2": 0.81}, "window": [0.45, 1.27], "at_the_core": {"+2/0": 0.51}, "binding_eV_with_the_Fermi_level_at_the_window's_ends": [1.88, 0.46]}, "HSE06": {"crystal's_gap": 2.23, "in_the_perfect_crystal": {"+1/0": 0.13, "0/−1": 0.55, "−1/−2": 1.0}, "window": [0.75, 1.72], "at_the_core": {"+2/0": 0.81}, "binding_eV_with_the_Fermi_level_at_the_window's_ends": [1.97, 0.15]}}, "by_place": {"about": "r²SCAN's binding at each unlike place that it relaxed, with the charge 0 there and in the perfect crystal. It leaves out 1 where the defect didn't hold that charge or the other dislocation changed, which may be lower.", "columns": ["x from the core's middle (Å)", "y", "the clean site's volume (% over the crystal's)", "nearest atoms", "binding (eV)"], "rows": [[-3.0, 0.8, 4.7, "3 P + 1 Ga at 2.35–2.60 Å", 1.8], [2.8, 0.7, 5.8, "3 P + 1 Ga at 2.35–2.61 Å", 1.79], [-3.0, 0.8, -2.7, "3 P + 1 Ga at 2.33–2.62 Å", 1.61], [-0.6, 0.6, 1.6, "3 P + 1 Ga at 2.32–2.67 Å", 1.61], [0.4, 0.6, 2.1, "3 P + 1 Ga at 2.32–2.67 Å", 1.61], [-2.6, 0.5, -2.7, "3 P + 2 Ga at 2.45–2.60 Å", 0.93], [-0.2, -2.5, 7.1, "4 P at 2.41–2.48 Å", 0.84], [-3.6, -2.5, 4.9, "4 P at 2.41–2.46 Å", 0.55], [-3.6, -2.7, 4.9, "4 P at 2.40–2.47 Å", 0.55], [2.0, 3.9, -5.1, "4 P at 2.36–2.40 Å", 0.0]]}, "structures_in_r²SCAN": {"about": "Of the main states. Atoms are given in Å from the guest, with z along the line, and at the core y normal to {111}. The crystal's nearest neighbours are 2.36 Å apart. A Löwdin charge depends on its basis, and suits only a comparison of the two places.", "clean_core": {"period_ang": 7.71, "in_7.71_ang_of_line": {"rings_of_3_4_5_or_7_atoms": {"5": 4, "7": 8}, "atoms_without_their_four_usual_neighbours": {"Ga bonded to 1 Ga and 3 P": 4}}, "shortest_and_longest_bonds_ang": {"Ga–P": [2.31, 2.51], "Ga–Ga": [2.46, 2.46]}, "least_and_greatest_bond_angle_deg": [93, 137]}, "at_the_core": {"ang_from_the_core's_middle": 3.1, "side": "the extra half-plane's (compressed)", "clean_site's_Voronoi_volume_percent_over_the_crystal's": 4.7, "clean_site's_neighbours": {"Ga": 1, "P": 3}, "nearest_atoms": "3 P + 1 Ga at 2.35–2.60 Å", "ang_off_its_site": 0.1, "host_atoms_that_moved_over_0.3_bonds": 0, "Lowdin_charge_e": 0.71, "moment_added_to_the_cell_muB": 0.0, "atoms": ["Au 0.00 0.00 0.00", "P -0.98 -1.10 1.83", "P -0.20 2.34 -0.29", "P -0.97 -0.96 -2.03", "Ga 2.25 0.09 1.30", "P 3.44 -0.89 -0.50", "Ga -3.20 -0.24 1.69", "Ga -1.31 2.99 1.66", "Ga 1.93 3.14 -0.31", "Ga -0.05 -0.23 3.76", "Ga -0.60 -3.40 1.74", "Ga -3.21 -0.22 -2.15", "Ga -1.35 3.01 -2.19", "Ga -0.62 -3.29 -2.11", "Ga -0.09 -0.23 -4.03", "P 2.90 2.31 1.65", "P 0.68 -4.01 -0.21", "P 2.15 -0.99 3.42", "P -0.29 2.16 3.62"]}, "in_the_perfect_crystal": {"nearest_atoms": "4 P at 2.40 Å", "ang_off_its_site": 0.01, "host_atoms_that_moved_over_0.3_bonds": 0, "Lowdin_charge_e": 0.7, "moment_added_to_the_cell_muB": 0.0, "charge_correction_eV": 0.27, "atoms": ["Au 0.00 0.00 0.00", "P 1.14 -0.80 1.95", "P -2.26 -0.80 0.00", "P 0.00 2.40 0.00", "P 1.14 -0.80 -1.95", "Ga 0.04 -0.03 3.83", "Ga 0.04 -0.03 -3.83", "Ga -3.34 -0.03 1.89", "Ga -1.08 3.16 1.89", "Ga -3.34 -0.03 -1.89", "Ga -1.08 3.16 -1.89", "Ga 2.18 3.16 0.00", "Ga -2.25 -3.11 0.00", "Ga 3.31 -0.03 1.95", "Ga 1.13 -3.11 1.95", "Ga 3.31 -0.03 -1.95", "Ga 1.13 -3.11 -1.95"]}}, "run_times": ["r²SCAN relaxation of the host alone in the dipole's cell, with a search for lower electronic states, in our DFT code (576 atoms): 44 s on one H200.", "a search of a defect's sites and shapes, with the learned potential PET-MAD, 2 runs (576 atoms): 190 to 359 s each on 16 vCPUs (AMD EPYC, AMD EPYC 9755).", "r²SCAN relaxation of the defect in the dipole's cell, with a search for lower electronic states, in our DFT code, 40 runs (576 atoms): 58 to 484 s each on one H100.", "relaxations with a learned potential, and not DFT, 11 runs (576 atoms): 3 to 12 s each on one shared H100.", "r²SCAN relaxation of the host after the guest has left, in the dipole's cell, with a search for lower electronic states, in our DFT code, 4 runs (576 atoms): 64 to 105 s each on one H100.", "HSE06 single point of the defect in the dipole's cell, with a search for lower electronic states, in our DFT code, 4 runs (576 atoms): 105 to 114 s each on one H100.", "HSE06 single point of the host alone in the dipole's cell, with a search for lower electronic states, in our DFT code (576 atoms): 79 s on one H200.", "r²SCAN relaxation of carriers that the clean core traps, in the dipole's cell, with a search for lower electronic states, in our DFT code, 2 runs (576 atoms): 54 to 75 s each on one H200.", "HSE06 single point of carriers that the clean core traps, in the dipole's cell, with a search for lower electronic states, in our DFT code (576 atoms): 81 s on one H200.", "dielectric-dependent r²SCAN hybrid single point of the defect in the dipole's cell, with a search for lower electronic states, in our DFT code (576 atoms): 130 s on one H100.", "dielectric-dependent r²SCAN hybrid single point of the host alone in the dipole's cell, with a search for lower electronic states, in our DFT code (576 atoms): 105 s on one H200.", "r²SCAN relaxation of the host alone in the perfect supercell, with a search for lower electronic states, in our DFT code (576 atoms): 35 s on one H200.", "r²SCAN relaxation of the defect in the perfect supercell, with a search for lower electronic states, in our DFT code, 8 runs (576 atoms): 53 to 349 s each on one H100.", "HSE06 single point of the defect in the perfect supercell, with a search for lower electronic states, in our DFT code, 5 runs (576 atoms): 109 to 2,693 s each on one H100.", "HSE06 single point of the host alone in the perfect supercell, with a search for lower electronic states, in our DFT code (576 atoms): 79 s on one H200.", "dielectric-dependent r²SCAN hybrid single point of the defect in the perfect supercell, with a search for lower electronic states, in our DFT code (576 atoms): 132 s on one H100.", "dielectric-dependent r²SCAN hybrid single point of the host alone in the perfect supercell, with a search for lower electronic states, in our DFT code (576 atoms): 112 s on one H200."]}